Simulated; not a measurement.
{"formula": "Sr4BiPO", "space_group": "I4mm", "property": "band gap under pressure", "method": {"name": "r²SCAN+rVV10, from cells of slightly less and more volume with the shape and atoms relaxed, at 0 K", "program": "dft", "known_error": "In our tests of r²SCAN on nine mostly stiff crystals without moments, the gap's dE/d ln V was on average 1.0 eV from the measured one and its dE/dP 7 meV per GPa, though a soft crystal's error per GPa can be many times that."}, "notes": ["The slopes leave out spin–orbit coupling, which can change them.", "The remaining notes are on the crystal's structure and ground state.", "Without spin–orbit coupling, the gap in r²SCAN+rVV10 of a compound of Pb, Bi or Po can be far wider than the real one, as it is in PbTe and Bi₂Te₃.", "With spin–orbit coupling a gap in r²SCAN+rVV10 is usually too narrow, so it needn't be nearer the real one than the gap without."], "structure": {"cell": {"a": 4.863, "c": 17.161}, "sites": [["Sr", "2a", 0, 0, 0], ["Sr", "2a", 0, 0, 0.3554], ["Sr", "4b", 0, 0.5, 0.1578], ["Bi", "2a", 0, 0, 0.8043], ["P", "2a", 0, 0, 0.5336], ["O", "2a", 0, 0, 0.142]], "relaxed_in": "r²SCAN+rVV10", "starting_structure": "a calculated one from the Alexandria database"}, "values": {"gap_slope_with_pressure_meV_per_GPa": -24.1, "gap_slope_with_log_volume_eV": 1.1, "least_direct_gap_slope_with_log_volume_eV": 1.23, "hydrostatic_bulk_modulus_GPa": 45.7}, "ground_state": {"method": "r²SCAN+rVV10", "program": "dft", "energy_above_hull_meV_per_atom": 3, "band_gap_eV": 1.41, "band_gap_with_spin_orbit_eV": 1.0, "magnetic_order": "none"}, "notes_on_the_results": {"notes": ["With 2% less and more volume (steps of 0.02 in ln V), and the shape and atoms relaxed, the pressure changes by +0.95 and −0.87 GPa, which is a bulk modulus of 45.7 GPa. Each 1% of volume changes a by 0.31% and c by 0.39%.", "The r²SCAN+rVV10 gap changes by −23 meV when squeezed and by +21 meV when stretched, so dE/d ln V is 1.10 eV and dE/dP is −24.1 meV per GPa.", "The least direct gap changes by −26 meV when squeezed and by +23 meV when stretched, so its dE/d ln V is 1.23 eV and its dE/dP is −27.0 meV per GPa."]}, "run_times": {"this_property": ["r²SCAN+rVV10 relaxation in a fixed cell, 5 runs (7 atoms, 243 k-points): from 10 s (3 steps) to 18 s (5 steps) on 16 vCPUs (AMD EPYC), summing to 64 s.", "r²SCAN+rVV10 single point with band energies, 3 runs (7 atoms, 75 k-points, bands at 30 k-points): 12 s each on 4 vCPUs (AMD EPYC), summing to 36 s.", "Together these used 19 vCPU-minutes."]}}